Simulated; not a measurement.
{"formula": "NiMnSe4", "space_group": "P2/m", "property": "magnetic ground state among collinear orders", "method": {"name": "r²SCAN+rVV10", "program": "dft", "known_error": "On metals of V to Ni other than oxides and halides in our tests, it told rightly whether a magnet has a net moment or is an antiferromagnet in 82 of 96, made strong magnets' net moments 14% too large on average, and gave moments to 13 of 22 that have no magnetic order. Its competing phases and elements may have used any of our builds. Put on one zero, their energies agreed within 0.13 meV per atom in nine of ten, but about one magnetic run in fifty ended in another state."}, "notes": ["The moments are spins alone, and a site's is that within a sphere whose radius is about 0.4 of its atom's shortest bond.", "A label such as Se1 counts that element's sites, in the structure's order.", "Plain r²SCAN's moments in the antiferromagnetic metals that we tested were about right where the measured ones are large, but 1 to 2 μB too high where those are about 2 μB or less. Plain r²SCAN also gives moments, small or large, to many metals that have no magnetic order.", "Without a U, r²SCAN+rVV10 can turn an insulating sulfide or selenide with moments into a metal, as r²SCAN did GaV₄S₈ in our tests, though most such metals had no gap in HSE06 either."], "caution": "Some of these results are doubtful; see the notes after them.", "structure": {"cell": {"a": 6.062, "b": 3.52, "c": 6.061, "beta": 109.63}, "sites": [["Ni", "1a", 0, 0, 0], ["Mn", "1e", 0.5, 0.5, 0], ["Se", "2m", 0.2478, 0, 0.7624], ["Se", "2n", 0.2355, 0.5, 0.2291]], "relaxed_in": "r²SCAN+rVV10", "starting_structure": "a calculated one from the Alexandria database"}, "values": {"magnetic_order": "antiferromagnetic", "kind_of_order_is_decided_in_this_method": true, "net_moment_μB_per_formula_unit": 0.0, "site_moments_μB": {"Mn": [3.11, -3.11], "Se1": [0.11, -0.11], "Se2": [0.08, -0.08]}, "list_of_orders": [{"order": "the ground state's order (spins opposed in none of the Mn–Mn pairs at 3.52 Å, none at 6.02 Å and all at 6.07 Å)", "energy_meV_per_magnetic_atom": -15.7}, {"order": "spins opposed in none of the Mn–Mn pairs at 3.52 Å, all at 6.02 Å and all at 6.07 Å", "energy_meV_per_magnetic_atom": -13.3}, {"order": "parallel spins", "energy_meV_per_magnetic_atom": 0}, {"order": "spins opposed in none of the Mn–Mn pairs at 3.52 Å, all at 6.02 Å and none at 6.07 Å", "energy_meV_per_magnetic_atom": 0.7}, {"order": "spins opposed in all of the Mn–Mn pairs at 3.52 Å, all at 6.02 Å and none at 6.07 Å", "energy_meV_per_magnetic_atom": 11.7}]}, "ground_state": {"method": "r²SCAN+rVV10", "program": "dft", "energy_above_hull_meV_per_atom": 42}, "notes_on_the_results": {"notes": ["By their coarse meshes of k-points, the list's energies can be several meV off.", "Spins are parallel out to 3.52 Å, and opposed in half of the Mn–Mn pairs at 6.06 Å and in all at 6.99 Å. The spins form alternating (100) layers, 5.7 Å apart.", "This is the lowest state found from 12 collinear starts. The list's distances and energies, per Mn, are from rougher runs with fewer k-points, on the structure relaxed from parallel spins. With the two compared states relaxed and with the full k-points, this state lies 14.7 meV per Mn below parallel spins. The list leaves out further states, from +13.5 up."]}}